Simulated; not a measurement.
{"formula": "Rb2Pu(BO3)2", "space_group": "R-3m", "property": "Bader charges", "method": {"name": "r²SCAN+U (U = 1 eV on Pu), with Bader's analysis of the density", "program": "our DFT code", "known_error": "In our tests on over 100 crystals, our DFT code's and VASP's mean charges of an element differed by 0.01 e in the median, and by about 0.3 e at most, in perchlorates, where our DFT code's match a calculation with all the electrons."}, "notes": ["A Bader charge is not an oxidation state: in a salt it's usually smaller, and in an alloy it also counts how the atoms share the space.", "Our own script averages the atoms' charges, and gives any maximum of the density on a bond between two like atoms of a non-metal or metalloid to those atoms.", "The values leave out spin–orbit coupling.", "The remaining notes are on the crystal's structure and ground state.", "r²SCAN+U can choose the wrong magnetic order, or give one to a crystal that really has none."], "caution": "The crystal's structure or ground state is in some doubt; see the notes after the results.", "structure": {"cell": {"a": 5.525, "c": 18.713}, "sites": [["Rb", "6c", 0, 0, 0.2094], ["Pu", "3a", 0, 0, 0], ["B", "6c", 0, 0, 0.403], ["O", "18h", 0.1442, 0.8558, 0.5963]], "relaxed_in": "r²SCAN+U (U = 1 eV on Pu)", "starting_structure": "a calculated one from the Alexandria database"}, "values": {"mean_charges_e": {"Rb": 0.86, "Pu": 2.57, "B": 2.41, "O": -1.52}, "mean_basin_volumes_Å3": {"Rb": 23.6, "Pu": 16.2, "B": 1.7, "O": 16.3}}, "ground_state": {"method": "r²SCAN+U", "program": "our DFT code", "energy_above_hull_meV_per_atom": 26, "magnetic_order": "ferromagnetic", "kind_of_order_is_decided_in_this_method": false}, "notes_on_the_results": {"notes": ["The remaining notes are on the crystal's structure and ground state.", "The ground state's moments on plutonium are the spins alone, without the orbital moments that spin–orbit coupling brings. The real moments on plutonium, and their order, may be quite different, or they may vanish.", "The magnetic order is undecided, since the lowest states are too close to rank with confidence.", "An order of the f orbitals strains the crystal by up to 0.3% and shifts atoms by up to 0.02 Å, which is averaged out in the structure that is given."]}, "run_times": {"this_property": ["Our DFT code, r²SCAN+U single point with Bader charges (11 atoms, 320 k-points, spin-polarised): 36 s on 16 vCPUs (Intel Xeon)."]}}